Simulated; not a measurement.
{"formula": "SnGeSb2", "space_group": "R-3m", "property": "optical response and colour of a metal", "method": {"name": "r²SCAN+rVV10", "program": "dft", "known_error": "In our tests on 21 metals, its reflectance near 633 nm missed the measured one by 4 percentage points in the median, but by 19 to 28 in copper, TiN and AuAl₂, and in an earlier test by 38 in VN."}, "notes": ["The spectrum is that of independent particles, without local fields or spin–orbit coupling. The free electrons' damping isn't calculated, but taken as 0.1 eV. The transitions between bands are smeared by 0.1 eV, and their lifetimes, which would smooth peaks and dips, are left out.", "A reflectance is a flat surface's at normal incidence, and the colour is that of its mirror reflection in daylight. They and ε are means over polarisations. The film is free-standing and has that mean ε, and the sunlight is AM1.5G. The sphere is far smaller than the wavelength, and a value for a range is a mean over photon energy.", "The lowest plasmon is taken as the first energy at which ε₁ rises through zero with an ε₂ under 2, or under 5 if that zero is sharp. The strongest peak of energy loss can lie far higher."], "values": {"unscreened_plasma_energy_of_free_electrons_eV": 9.4, "least_unscreened_plasma_energy_over_polarisations_eV": 9.3, "polarisation_of_plasmon_and_onset": "none, as they are those of the mean ε", "lowest_plasmon_eV": 5.22, "interband_onset_eV": null, "reflectance_percent": {"450 nm": 88, "550 nm": 87, "633 nm": 87, "650 nm": 87}, "permittivity_at_633_nm": {"ε1": -38, "ε2": 19}, "interband_ε2": {"0.5 eV": 60, "0.75 eV": 65, "1 eV": 97, "1.25 eV": 38, "1.5 eV": 33, "2 eV": 17, "3 eV": 4.9, "5 eV": 1.4}, "plasmonic_quality_−ε1/ε2_at_633_nm": 2.0, "colour_CIELAB": {"L*": 95, "a*": 0, "b*": 0, "C*": 0}, "sunlight_absorbed_by_an_opaque_piece_percent": 12, "daylight_through_a_10_nm_film_percent": 14, "width_of_hyperbolic_range_eV": 0.0, "absorption_of_a_small_sphere_in_water_um2_per_um3": {"400 to 700 nm": 4.7, "700 to 1350 nm": 1.1}, "mean_interband_ε2_from_800_to_2500_nm": 63}, "structure": {"cell": {"a": 4.185, "c": 20.606}, "sites": [["Sn", "3a", 0, 0, 0], ["Ge", "3b", 0, 0, 0.5], ["Sb", "6c", 0, 0, 0.2444]], "relaxed_in": "r²SCAN+rVV10", "starting_structure": "a calculated one from the Alexandria database"}, "ground_state": {"method": "r²SCAN+rVV10", "program": "dft", "energy_above_hull_meV_per_atom": 107, "magnetic_order": "none"}, "notes_on_the_results": {"notes": ["The free electrons' plasma energy is 9.40 eV (9.4 across c and 9.3 along c). With the transitions between bands, the lowest plasmon lies at 5.22 eV, where the mean ε₁ rises through zero and ε₂, with the free electrons' part, is 2.7. With such a loss a zero counts only if its width is under a fifth of its energy, and this one's width is 0.98 eV. By axis, the lowest plasmons are: 5.21 eV across c and none under 8 eV (a zero at 5.24 eV is too damped) along c.", "Up to 8 eV, the mean ε₂ of the transitions between bands has local peaks of 118 at 0.9 eV and 6.8 at 6.2 eV. It is already over 1 at 0.3 eV, the lowest energy that is looked at, so no onset is given. A clear window, in which it stays under 1 just above the plasmon, is looked for only where the plasmon lies under 5 eV.", "Between 0.5 and 5 eV, a small sphere of it in water absorbs with its most prominent peak at 4.76 eV, where its cross-section for each volume is 353 μm² per μm³ and ε is −3.5 + 1.4i. The sphere's plasmon needs ε₁ near −3.5 and a small ε₂."]}, "run_times": {"this_property": ["r²SCAN+rVV10 single point with independent-particle optics (4 atoms, 784 k-points, 60 bands, k·p interpolation between the k-points): 66 s on 4 vCPUs (Intel Xeon)."]}}